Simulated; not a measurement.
{"formula": "Li2ZnSnSe4", "space_group": "Pc", "property": "effective masses", "method": {"name": "r²SCAN without spin–orbit coupling or phonons, as the bare bands' conductivity masses, averaged over each edge's carriers at 300 K", "program": "The DFT code and BoltzTraP2 26.3.1", "known_error": "In our tests against HSE06 with spin–orbit coupling, r²SCAN's mean masses were 8% off for the electrons of 12 semiconductors and 13% off for the holes of nine, which were mostly too light."}, "notes": ["A carrier's mass is the harmonic mean over directions.", "The distance to the next band is the least at one k-point, among the states within 0.1 eV of the edge.", "Spin–orbit coupling on its heavy atoms can change the masses markedly.", "The remaining notes are on the crystal's structure and ground state.", "The gap in r²SCAN is typically 20 to 30% too narrow, by our tests."], "values": {"electron_mass_mₑ": 0.36, "electron_masses_by_direction_mₑ": {"at 4° from the normal to the ab plane": 0.32, "at 4° from a": 0.33, "along b": 0.48}, "electron_density_of_states_mass_mₑ": 0.34, "effective_density_of_conduction_states_at_300_K_per_cm3": 5e+18, "conduction_bottom_at": "Γ", "distance_to_the_next_conduction_band_eV": 0.29, "hole_mass_mₑ": 1.1, "hole_masses_by_direction_mₑ": {"along b": 0.62, "at 15° from the normal to the ab plane": 1.8, "at 15° from a": 1.8}, "hole_density_of_states_mass_mₑ": 1.3, "effective_density_of_valence_states_at_300_K_per_cm3": 3.8e+19, "valence_top_at": "Γ", "distance_to_the_next_valence_band_eV": 0.02}, "structure": {"cell": {"a": 6.732, "b": 7.068, "c": 10.738, "beta": 128.78}, "sites": [["Li", "2a", 0, 0.1598, 0], ["Li", "2a", 0.2534, 0.335, 0.755], ["Zn", "2a", 0.7475, 0.3249, 0.2509], ["Sn", "2a", 0.4995, 0.1729, 0.5028], ["Se", "2a", 0.1166, 0.1822, 0.4982], ["Se", "2a", 0.382, 0.3277, 0.2515], ["Se", "2a", 0.6275, 0.1673, 0.0086], ["Se", "2a", 0.8689, 0.3455, 0.7507]], "relaxed_in": "r²SCAN", "starting_structure": "a measured one from the Crystallography Open Database"}, "ground_state": {"method": "r²SCAN", "program": "dft", "energy_above_hull_meV_per_atom": 0, "magnetic_order": "none"}, "run_times": {"this_property": ["r²SCAN single point with band energies, 6 runs (16 atoms, 36 k-points): from 24 s (bands at 48 k-points) to 63 s (bands at 320 k-points) on 16 vCPUs (AMD EPYC), summing to 4.4 min.", "BoltzTraP2, band interpolation and Boltzmann transport (16 atoms, 6 bands, 539 irreducible k-points): 29 s on 4 vCPUs (AMD EPYC).", "Together these used 72 vCPU-minutes."]}}